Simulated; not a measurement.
{"formula": "RbK2AsBr6", "space_group": "R3", "property": "relaxed structure and formation energy", "method": {"name": "r²SCAN+rVV10", "program": "dft"}, "notes": ["A learned potential took the relaxation's first steps, and DFT finished it. No distortion of lower symmetry was looked for, except any that an order of spins or orbitals brings, so the crystal may be unstable against one.", "The hull is built from a list of measured and predicted phases of these elements, in the same method. Most of those were relaxed by a learned potential and then loosely by DFT, which in a few left the potential's cell as it was.", "A label such as K1 counts that element's sites, in the structure's order.", "The formation energy is relative to bcc Rb, bcc K, grey As and solid Br₂.", "The gap of a halide in r²SCAN+rVV10 is typically 25 to 35% too narrow, by our tests."], "values": {"formation_energy_eV_per_atom": -1.339, "energy_above_hull_meV_per_atom": 73, "cohesive_energy_eV_per_atom": 2.8, "band_gap_eV": 3.39, "gap_is_direct": false, "least_direct_gap_eV": 3.44, "density_g_per_cm3": 3.27, "volume_Å3_per_atom": 36.44, "magnetic_order": "none", "dimensions_of_bonding": 3, "is_polar": true, "nearest_neighbours_Å": {"As–Br": 2.64, "K–Br": 3.22, "Rb–Br": 3.26}, "neighbours": {"Rb": "6 Br (3 at 3.26 and 3 at 3.37 Å) [RbBr₆ octahedron, angles 85 to 101°]", "K1": "6 Br (3 at 3.22 and 3 at 3.40 Å)", "K2": "6 Br (3 at 3.26 and 3 at 3.37 Å)", "As": "6 Br (3 at 2.64 and 3 at 2.69 Å) [AsBr₆ octahedron]", "Br1": "1 As at 2.64 Å, 2 K at 3.22 and 3.37 Å and 1 Rb at 3.26 Å", "Br2": "1 As at 2.69 Å, 2 K at 3.26 and 3.40 Å and 1 Rb at 3.37 Å"}, "lowest_mixture_of_other_formulas": [{"formula": "Rb3As2Br9", "space_group": "P6_3/mmc", "share_of_atoms": 0.467, "formation_energy_eV_per_atom": -1.183, "structure_is_from": "Alexandria"}, {"formula": "KBr", "space_group": "Fm-3m", "share_of_atoms": 0.3, "formation_energy_eV_per_atom": -1.979, "structure_is_from": "the Materials Project"}, {"formula": "K3As2Br9", "space_group": "P6_3/m", "share_of_atoms": 0.233, "formation_energy_eV_per_atom": -1.139, "structure_is_by_analogy": true}], "energy_above_that_mixture_meV_per_atom": 73}, "structure": {"cell": {"a": 7.991, "c": 19.768}, "sites": [["Rb", "3a", 0, 0, 0], ["K", "3a", 0, 0, 0.2075], ["K", "3a", 0, 0, 0.7238], ["As", "3a", 0, 0, 0.5112], ["Br", "9b", 0.0152, 0.7435, 0.5911], ["Br", "9b", 0.0749, 0.3687, 0.1026]], "relaxed_in": "r²SCAN+rVV10", "before_relaxation": {"source": "a calculated one from the Alexandria database", "space_group": "R3", "cell": {"a": 8.091, "c": 20.808}, "sites": [["Rb", "3a", 0, 0, 0], ["K", "3a", 0, 0, 0.2046], ["K", "3a", 0, 0, 0.7185], ["As", "3a", 0, 0, 0.5113], ["Br", "9b", 0.0151, 0.7445, 0.5888], ["Br", "9b", 0.0748, 0.3716, 0.1056]]}}, "notes_on_the_results": {"notes": ["Another structure of this formula, one from the Materials Project in space group Fm-3m, lies 75 meV per atom above the crystal.", "No moments survive from a start with parallel spins.", "The band gap is indirect, from the zone-boundary point k = (0, 0, 1.5) to the zone-boundary point k = (0.5, 0, 0.5). The least direct gap lies at the zone-boundary point k = (0.5, 0, 0.5). Here k is in the reciprocal axes of the conventional cell."], "on_the_method": {"known_error": "On compounds with a large volume per atom in our tests, it missed measured formation enthalpies by 0.06 eV per atom and volumes by 1.7% on average. Its competing phases and elements may have used any of our builds. Put on one zero, their energies agreed within 0.13 meV per atom in nine of ten, but about one magnetic run in fifty ended in another state."}}, "run_times": {"relaxation_and_ground_state": ["The learned potential PET-MAD, first guess at the structure, which DFT may not use (10 atoms): 10 s on 4 vCPUs (AMD EPYC).", "r²SCAN+rVV10 single point (10 atoms, 3×3×3 k-mesh, spin-polarised): 21 s on 4 vCPUs (Intel Xeon).", "r²SCAN+rVV10 relaxation (10 atoms, 3×3×3 k-mesh, 7 steps): 23 s on 4 vCPUs (Intel Xeon).", "r²SCAN+rVV10 relaxation (10 atoms, 5×5×5 k-mesh, 2 steps): 13 s on 16 vCPUs (Intel Xeon).", "r²SCAN+rVV10 single point with band energies (10 atoms, 3×3×3 k-mesh, bands at 48 k-points): 13 s on 16 vCPUs (Intel Xeon).", "r²SCAN+rVV10 single point with band energies, 2 runs (10 atoms, 3×3×3 k-mesh): 14 s (bands at 15 k-points) and 25 s (bands at 26 k-points) on 4 vCPUs (Intel Xeon).", "Together these used 13 vCPU-minutes."]}}